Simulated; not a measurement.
{"formula": "Mg15In4Sn", "space_group": "P4/mmm", "property": "Bader charges", "method": {"name": "r²SCAN, with Bader's analysis of the density", "program": "our DFT code", "known_error": "In our tests on over 100 crystals, our DFT code's and VASP's mean charges of an element differed by 0.01 e in the median, and by about 0.3 e at most, in perchlorates, where our DFT code's match a calculation with all the electrons."}, "notes": ["Sites are numbered by element in the order of the structure's list, and are given only where an element's atoms differ by 0.05 e or more.", "A Bader charge is not an oxidation state: in a salt it's usually smaller, and in an alloy it also counts how the atoms share the space.", "Our own script averages the atoms' charges, and gives any maximum of the density on a bond between two like atoms of a non-metal or metalloid to those atoms.", "Electrons between the atoms, as in an electride, count as an atom's unless the density has a maximum there.", "The values leave out spin–orbit coupling."], "structure": {"cell": {"a": 4.454, "c": 22.373}, "sites": [["Mg", "1a", 0, 0, 0], ["Mg", "2e", 0, 0.5, 0.5], ["Mg", "2g", 0, 0, 0.1997], ["Mg", "2g", 0, 0, 0.3998], ["Mg", "4i", 0, 0.5, 0.1004], ["Mg", "4i", 0, 0.5, 0.2996], ["In", "2h", 0.5, 0.5, 0.2003], ["In", "2h", 0.5, 0.5, 0.4], ["Sn", "1c", 0.5, 0.5, 0]], "relaxed_in": "r²SCAN", "starting_structure": "a calculated one from the Alexandria database"}, "values": {"mean_charges_e": {"Mg": 1.14, "In": -3.42, "Sn": -3.48}, "charges_of_unlike_sites_e": {"Mg1": 1.18, "Mg2": 1.13, "Mg3": 1.16, "Mg4": 1.12, "Mg5": 1.14, "Mg6": 1.15, "In1": -3.46, "In2": -3.38}, "mean_basin_volumes_Å3": {"Mg": 10.8, "In": 56.2, "Sn": 57.1}}, "ground_state": {"method": "r²SCAN", "program": "our DFT code", "energy_above_hull_meV_per_atom": 12, "magnetic_order": "none"}, "run_times": {"this_property": ["Our DFT code, r²SCAN single point with Bader charges (20 atoms, 484 k-points): 23 s on 16 vCPUs (AMD EPYC)."]}}